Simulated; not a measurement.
{"material": "amorphous SiO₂/largely crystalline HfO₂ with an oxide layer of 75% Ba and 25% Nb", "family": "dipole layers between amorphous silica and largely crystalline hafnia", "design": {"dopant": "Nb", "codopant": "Ba", "share": 75}, "added_cations_1e14_per_cm2": {"Ba": 5.44, "Nb": 1.81}, "method": "Learned potentials made this structure. NEP89 quenched the two films, and PET-MAD relaxed them, and then, with every mass set to 25 u, melted the middle of the stack at 5000 K, held it at 3200 K for 4.5 ps, cooled it to 1400 K in 9 ps and then to 100 K, and relaxed it. r²SCAN at 500 eV (PAW, Γ point, dipole correction) then relaxed it for up to 12 steps, towards 0.12 eV/Å. Atoms tagged 0 stayed where the potentials put them, and those tagged 2 moved as one body. The undoped stacks' and crystalline oxides' values were calculated beforehand in the DFT code, with the same PAW files. A threshold shift is the vacuum step of a blank, which is the same stack with a layer of HfO₂, less this stack's.", "check_against_measurements": "This method missed its check: for six elements, differences between mean shifts were 0.32 V off, where 0.25 was allowed and predicting no change gives 0.44. That supports a large change's direction, and not its size. The other quantities are unchecked. No measured shift was compared for Ba. No measured shift was compared for Nb.", "limits": "There is no silicon channel, gate metal or fixed charge, and the layer was put at the interface by hand. The potentials have no explicit long-range electrostatics. PET-MAD's energies favour large dipoles more than r²SCAN's do, so it probably exaggerates differences between layers. The slab's free faces can set its gap. The melt's height is fixed by an assumed volume for each oxide, which the added thickness mostly repeats.", "note": "This is one small glass. Its step scatters from glass to glass by 0.6 to 1.2 V, depending on the layer, so only the mean of many is a prediction. A state's shares are as the DFT code divides it among the atoms, and another division would give other shares.", "zero_of_the_shifts": "The blank only adds HfO₂ to HfO₂, which should shift nothing, yet its vacuum step lies 0.26 ± 0.05 V from that of the stack with no layer, for an unknown cause. So the zero of these shifts is unsure by about that much, and those from the blank were mostly more negative than the measured ones.", "threshold_shift_of_all_cells_V": {"mean": -1.18, "standard_error": 0.075, "cells": 127, "mean_from_the_stack_with_no_layer": -0.92}, "r2SCAN": {"vacuum_step_hafnia_less_silica_eV": 0.178, "slab_gap_eV": 3.482, "highest_filled_state_shares": {"O": 0.94, "Si": 0.0, "Hf": 0.05, "Nb": 0.0, "Ba": 0.01}, "lowest_empty_state_shares": {"O": 0.36, "Si": 0.01, "Hf": 0.07, "Nb": 0.5, "Ba": 0.06}, "threshold_shift_V": -1.593, "largest_force_left_eV_per_angstrom": 0.083, "dopants": {"Ba": {"effective_coordination_number": 5.15, "oxygen_bond_angstrom": 2.669, "share_of_its_oxygens_on_Si": 0.23, "share_of_its_oxygens_on_Hf": 0.68}, "Nb": {"effective_coordination_number": 4.97, "oxygen_bond_angstrom": 1.931, "share_of_its_oxygens_on_Si": 0.27, "share_of_its_oxygens_on_Hf": 0.45}}, "Si_O_Si_bridges": 45, "oxygens_on_one_Si": 6, "O_O_bonds": 0}, "structure_from_the_learned_potentials": {"cell_angstrom": [10.5, 10.5, 30.0], "elements": "O O O O O Si Si O Si Si Si O Si Si O O O Si O Si Si O O Si Si Si O O O O O Si O O O O O O O O Si O O O Si O O O O O O O O Si O O O Si Si O Si Si Si O Si O Si O O O O O Hf O O O Hf O Hf O O O O O O O Hf O O O Hf Hf O O O O Hf O O O O O O Hf Hf O Hf O Hf O O Hf O O Hf Hf O O Hf O Hf O Hf O Hf O Hf O O Hf O Hf O O Hf O O O O O O O Hf Hf O O O Nb O Ba O Ba Ba O O O Nb Ba O Ba O Ba O", "tags": "1010110000001111001011010011000100110011101000010101110010110100101101102112222212121122122122212121111111122221112221122112111222121212212112111111111111111111111", "positions_angstrom": [[9.404, 7.356, 10.383], [6.463, 9.793, 5.42], [8.311, 6.091, 12.55], [7.145, 3.904, 5.801], [0.539, 6.083, 16.909], [9.373, 0.758, 9.198], [5.062, 9.721, 6.258], [4.737, 3.018, 6.344], [2.286, 0.317, 6.338], [1.471, 7.931, 7.607], [6.609, 5.971, 8.694], [3.157, 4.156, 8.074], [3.472, 6.437, 11.372], [9.338, 6.018, 11.314], [1.186, 8.115, 9.225], [4.697, 5.659, 12.096], [5.326, 6.929, 8.319], [5.747, 4.28, 6.536], [2.608, 6.922, 12.648], [3.699, 2.698, 7.534], [0.074, 8.509, 10.345], [5.063, 3.956, 10.288], [3.79, 0.089, 5.702], [0.454, 5.694, 15.327], [8.681, 3.822, 6.369], [6.807, 9.943, 8.688], [9.974, 9.984, 10.017], [2.758, 0.877, 13.103], [4.597, 8.189, 6.149], [6.177, 4.528, 8.087], [0.676, 4.201, 8.713], [4.217, 2.614, 10.228], [8.748, 3.639, 7.989], [8.982, 10.395, 5.481], [0.298, 5.861, 12.078], [6.736, 5.873, 10.305], [1.889, 9.407, 7.05], [8.011, 6.479, 7.973], [9.804, 2.166, 9.915], [7.737, 0.678, 9.212], [2.188, 4.313, 9.367], [4.516, 2.015, 8.753], [1.66, 4.722, 14.904], [9.978, 0.842, 7.697], [9.97, 1.032, 6.082], [5.452, 10.163, 7.798], [8.366, 7.775, 5.658], [2.598, 3.026, 10.327], [2.732, 6.909, 7.355], [0.653, 8.457, 11.893], [0.962, 0.732, 5.474], [4.914, 9.752, 12.387], [4.647, 1.761, 11.514], [1.018, 7.137, 12.804], [9.45, 2.54, 5.722], [2.49, 1.681, 7.212], [4.159, 7.688, 10.645], [7.912, 9.303, 5.999], [4.766, 9.152, 10.816], [6.185, 9.246, 10.028], [9.066, 6.73, 6.713], [5.88, 4.877, 11.297], [4.341, 6.862, 7.009], [4.889, 5.607, 6.104], [3.769, 0.458, 11.991], [9.337, 5.275, 6.031], [9.729, 3.667, 9.265], [3.514, 10.198, 10.526], [0.046, 7.358, 7.043], [2.575, 5.62, 10.27], [9.221, 4.654, 10.438], [7.828, 9.237, 7.633], [9.598, 9.388, 23.04], [1.582, 5.81, 20.494], [2.885, 10.316, 15.884], [0.211, 0.638, 22.76], [6.93, 7.637, 24.131], [5.778, 2.388, 24.57], [4.339, 2.386, 23.05], [2.97, 9.379, 24.512], [9.134, 9.392, 20.906], [0.526, 5.888, 24.576], [3.538, 8.028, 18.869], [5.779, 5.891, 24.57], [4.049, 5.88, 20.827], [6.929, 2.43, 20.467], [6.931, 4.138, 24.136], [2.969, 5.882, 24.524], [5.414, 9.201, 17.106], [0.212, 4.136, 22.763], [9.596, 2.388, 23.042], [2.404, 7.72, 20.493], [2.933, 0.636, 22.565], [5.459, 4.136, 22.754], [2.97, 2.378, 24.529], [4.044, 0.596, 18.844], [9.597, 5.888, 23.039], [4.146, 2.332, 20.865], [0.527, 2.385, 24.58], [9.468, 5.842, 20.905], [6.586, 4.166, 18.786], [6.452, 0.132, 19.482], [9.334, 0.882, 18.884], [5.4, 2.33, 19.087], [0.107, 5.669, 18.94], [9.416, 5.258, 15.025], [10.357, 9.446, 18.995], [5.46, 7.634, 22.744], [4.342, 5.884, 23.049], [2.936, 7.624, 22.564], [8.218, 2.391, 24.508], [8.115, 7.443, 20.276], [5.685, 2.145, 17.083], [8.557, 6.139, 18.715], [1.679, 7.633, 24.149], [1.677, 4.133, 24.156], [8.186, 4.138, 22.551], [1.43, 9.556, 20.531], [5.376, 5.778, 19.256], [8.186, 0.642, 22.551], [6.927, 0.638, 24.133], [6.838, 5.822, 20.751], [2.784, 0.621, 20.46], [8.218, 9.388, 24.5], [2.748, 4.121, 20.427], [1.623, 2.36, 20.845], [8.071, 0.73, 20.473], [2.934, 4.125, 22.572], [0.528, 9.385, 24.577], [4.343, 9.384, 23.042], [9.379, 2.404, 20.972], [1.679, 0.634, 24.151], [1.423, 0.897, 18.679], [0.214, 7.638, 22.755], [8.009, 4.24, 20.322], [5.779, 9.388, 24.563], [8.218, 5.892, 24.503], [4.039, 9.431, 20.917], [8.188, 7.636, 22.548], [6.199, 7.846, 19.494], [0.349, 9.436, 17.019], [5.457, 0.638, 22.748], [0.215, 2.398, 19.437], [1.316, 0.569, 16.691], [8.622, 8.625, 18.624], [0.253, 1.888, 15.796], [1.379, 3.974, 18.824], [5.077, 9.339, 18.901], [0.681, 7.137, 14.4], [7.532, 7.228, 16.706], [6.705, 4.019, 12.343], [5.064, 0.426, 15.204], [0.843, 2.701, 13.45], [5.092, 6.241, 17.332], [8.673, 2.92, 13.899], [0.751, 7.622, 19.115], [7.92, 4.551, 13.78], [8.306, 2.838, 16.665], [4.096, 4.015, 18.887], [2.667, 7.812, 16.516], [9.396, 3.815, 18.803], [4.279, 4.268, 16.183], [6.741, 4.712, 15.164]]}, "structure_after_r2SCAN": {"cell_angstrom": [10.5, 10.5, 30.0], "elements": "O O O O O Si Si O Si Si Si O Si Si O O O Si O Si Si O O Si Si Si O O O O O Si O O O O O O O O Si O O O Si O O O O O O O O Si O O O Si Si O Si Si Si O Si O Si O O O O O Hf O O O Hf O Hf O O O O O O O Hf O O O Hf Hf O O O O Hf O O O O O O Hf Hf O Hf O Hf O O Hf O O Hf Hf O O Hf O Hf O Hf O Hf O Hf O O Hf O Hf O O Hf O O O O O O O Hf Hf O O O Nb O Ba O Ba Ba O O O Nb Ba O Ba O Ba O", "tags": "1010110000001111001011010011000100110011101000010101110010110100101101102112222212121122122122212121111111122221112221122112111222121212212112111111111111111111111", "positions_angstrom": [[9.37, 7.39, 10.315], [6.463, 9.793, 5.42], [8.43, 6.054, 12.526], [7.145, 3.904, 5.801], [0.871, 5.865, 16.578], [9.35, 0.782, 9.189], [5.062, 9.721, 6.258], [4.737, 3.018, 6.344], [2.286, 0.317, 6.338], [1.471, 7.931, 7.607], [6.609, 5.971, 8.694], [3.157, 4.156, 8.074], [3.53, 6.425, 11.318], [9.387, 6.049, 11.247], [1.177, 8.137, 9.211], [4.701, 5.618, 12.095], [5.326, 6.929, 8.319], [5.747, 4.28, 6.536], [2.672, 7.076, 12.506], [3.699, 2.698, 7.534], [0.041, 8.538, 10.308], [5.077, 3.88, 10.327], [3.79, 0.089, 5.702], [0.823, 5.521, 15.012], [8.681, 3.822, 6.369], [6.807, 9.943, 8.688], [9.937, 10.007, 9.99], [2.355, 0.597, 12.702], [4.597, 8.189, 6.149], [6.177, 4.528, 8.087], [0.676, 4.201, 8.713], [4.183, 2.574, 10.244], [8.748, 3.639, 7.989], [8.982, 10.395, 5.481], [0.412, 5.918, 11.855], [6.721, 5.851, 10.298], [1.889, 9.407, 7.05], [8.011, 6.479, 7.973], [9.801, 2.178, 9.908], [7.716, 0.712, 9.172], [2.187, 4.311, 9.359], [4.516, 2.015, 8.753], [2.122, 4.735, 14.5], [9.978, 0.842, 7.697], [9.97, 1.032, 6.082], [5.452, 10.163, 7.798], [8.366, 7.775, 5.658], [2.571, 3.016, 10.304], [2.732, 6.909, 7.355], [0.6, 8.515, 11.848], [0.962, 0.732, 5.474], [4.794, 9.664, 12.292], [4.485, 1.66, 11.523], [1.074, 7.178, 12.664], [9.45, 2.54, 5.722], [2.49, 1.681, 7.212], [4.288, 7.593, 10.534], [7.912, 9.303, 5.999], [4.791, 9.083, 10.727], [6.255, 9.221, 10.026], [9.066, 6.73, 6.713], [5.894, 4.841, 11.302], [4.341, 6.862, 7.009], [4.889, 5.607, 6.104], [3.596, 0.296, 11.829], [9.337, 5.275, 6.031], [9.73, 3.673, 9.258], [3.56, 10.091, 10.307], [0.046, 7.358, 7.043], [2.617, 5.608, 10.234], [9.207, 4.667, 10.403], [7.828, 9.237, 7.633], [10.071, 9.217, 22.643], [2.031, 5.644, 20.143], [3.436, 10.266, 15.447], [0.683, 0.467, 22.363], [7.402, 7.466, 23.734], [6.251, 2.216, 24.173], [4.811, 2.215, 22.653], [3.443, 9.208, 24.116], [9.621, 9.215, 20.495], [0.998, 5.717, 24.179], [3.983, 7.885, 18.463], [6.251, 5.72, 24.173], [4.501, 5.729, 20.421], [7.424, 2.241, 20.052], [7.403, 3.967, 23.739], [3.441, 5.711, 24.127], [5.898, 9.024, 16.735], [0.684, 3.965, 22.366], [10.068, 2.217, 22.646], [2.866, 7.549, 20.102], [3.406, 0.465, 22.168], [5.931, 3.965, 22.357], [3.442, 2.207, 24.132], [4.527, 0.426, 18.464], [10.069, 5.717, 22.642], [4.618, 2.162, 20.48], [0.999, 2.214, 24.183], [9.926, 5.686, 20.514], [7.044, 3.996, 18.413], [6.936, -0.098, 19.149], [9.81, 0.716, 18.47], [5.856, 2.174, 18.746], [0.551, 5.502, 18.602], [9.91, 4.826, 14.589], [10.853, 9.271, 18.575], [5.932, 7.463, 22.348], [4.814, 5.713, 22.652], [3.408, 7.453, 22.167], [8.69, 2.22, 24.111], [8.57, 7.29, 19.886], [6.131, 1.966, 16.741], [8.989, 5.984, 18.348], [2.151, 7.462, 23.752], [2.149, 3.962, 23.759], [8.659, 3.967, 22.154], [1.902, 9.395, 20.136], [5.837, 5.607, 18.872], [8.658, 0.471, 22.154], [7.4, 0.467, 23.736], [7.291, 5.664, 20.378], [3.246, 0.455, 20.073], [8.69, 9.217, 24.104], [3.2, 3.965, 20.049], [2.096, 2.19, 20.443], [8.568, 0.543, 20.082], [3.406, 3.954, 22.175], [1.0, 9.214, 24.18], [4.816, 9.213, 22.645], [9.873, 2.213, 20.573], [2.151, 0.463, 23.754], [1.926, 0.737, 18.27], [0.687, 7.467, 22.358], [8.463, 4.085, 19.954], [6.251, 9.217, 24.166], [8.691, 5.72, 24.106], [4.524, 9.256, 20.508], [8.661, 7.464, 22.151], [6.675, 7.65, 19.053], [0.911, 9.292, 16.606], [5.929, 0.467, 22.351], [0.697, 2.231, 19.03], [1.839, 0.448, 16.282], [9.116, 8.469, 18.206], [0.708, 1.835, 15.564], [1.851, 3.826, 18.442], [5.532, 9.17, 18.547], [0.76, 7.059, 14.24], [7.92, 7.106, 16.38], [6.754, 3.993, 12.316], [5.706, 0.256, 14.932], [0.94, 2.649, 13.195], [5.471, 6.063, 16.961], [8.754, 2.627, 13.624], [1.238, 7.449, 18.711], [8.184, 4.346, 13.618], [8.726, 2.606, 16.436], [4.558, 3.838, 18.515], [3.112, 7.681, 16.103], [9.863, 3.664, 18.454], [4.631, 4.075, 15.865], [7.181, 4.567, 15.091]]}, "run_times": ["melt and quench of 2 cells with the learned potential PET-MAD, 64 runs (163 atoms): 2,901 to 10,385 s each on 4 vCPUs (AMD EPYC, Intel Xeon).", "r²SCAN relaxation, 127 runs (163 atoms): 127 to 1,508 s each on 16 vCPUs (AMD EPYC, Intel Xeon).", "HSE06 single point, 4 runs (163 atoms): 476 to 915 s each on 16 vCPUs (AMD EPYC, Intel Xeon)."]}